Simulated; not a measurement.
{"formula": "Li2PdH5", "space_group": "Cmcm", "property": "orbital make-up of the electronic states", "method": {"name": "r²SCAN, with Löwdin's projections of the states", "program": "our DFT code", "known_error": "In our tests on 61 crystals, our DFT code and VASP agreed within 0.05 eV on a centre and 1 point on a share nine times in ten, but another choice of orbitals often changes a share by 10 to 60% of itself, and typically moves a centre by 0.1 eV, or by 0.3 for an early metal's d and 0.7 for a metal's p."}, "notes": ["Our DFT code projects the states on free atoms' orbitals, made orthogonal by Löwdin's method, and our own script averages over energy, so counts and shares are approximate.", "A shell's centre is the mean energy of the middle 80% of its filled states, over all its element's atoms, and its marks are the means around their 10% and 90% points. Its count includes its share of the bonds, so a formally empty shell has one too.", "Energies are from the Fermi level, and states are counted down to −12 eV. A shell may have gaps between its marks, so its centre is a mean and needn't be a level. Weight in a distant band can pull a mark far out, and the centre too.", "Densities of states are of both spins, and are converged to about 5%, except beside narrow peaks and in dips. Those at the Fermi level are averaged over about 0.1 eV, so beside a steep edge they take in its tail.", "The rest of the states lies in shells that aren't named, such as most elements' outer s, or in no orbital, as between the atoms. Most metals' empty p shells aren't projected on, so their neighbours' counts and shares take in part of that weight."], "structure": {"cell": {"a": 3.705, "b": 9.13, "c": 8.584}, "sites": [["Li", "8f", 0, 0.1518, 0.0815], ["Pd", "4c", 0, 0.819, 0.25], ["H", "4c", 0, 0.3183, 0.25], ["H", "8f", 0, 0.0538, 0.6181], ["H", "8f", 0, 0.3051, 0.6123]], "relaxed_in": "r²SCAN", "starting_structure": "a calculated one from the Alexandria database"}, "values": {"filled_shells": {"Pd 4d": {"electrons_per_atom": 9.1, "centre_eV": -5.12, "lower_mark_eV": -7.6, "upper_mark_eV": -3.9}, "H 1s": {"electrons_per_atom": 1.3, "centre_eV": -5.35, "lower_mark_eV": -7.9, "upper_mark_eV": -3.2}}, "states_at_the_fermi_level_per_eV_per_atom": 0.04, "mean_states_per_eV_per_atom_in_ranges_from_the_fermi_level": {"−1.5 to 0 eV": 0.034, "−0.3 to 0 eV": 0.035, "0 to 0.3 eV": 0.072, "0 to 1.5 eV": 0.11}, "shares_at_the_fermi_level_percent": {"H 1s": 54, "Pd 4d": 29, "the rest": 17}, "states_at_the_fermi_level_per_eV_per_atom_of_its_element": {"Pd 4d": 0.094, "H 1s": 0.035}}, "ground_state": {"method": "r²SCAN", "program": "our DFT code", "energy_above_hull_meV_per_atom": 51, "magnetic_order": "none"}, "notes_on_the_results": {"notes": ["Within 1.5 eV of the Fermi level the density of states, per eV and atom and averaged over about 0.1 eV, is highest (0.14) at +1.25 eV. Within 1.5 eV of the Fermi level it is lowest (0.034) at −0.70 eV."]}, "run_times": {"this_property": ["Our DFT code, r²SCAN single point with density of states (16 atoms, 400 k-points, 2,888-point k-mesh for the density of states): 25 s on 16 vCPUs (Intel Xeon)."]}}